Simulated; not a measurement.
{"formula": "BaMg2Sb2", "space_group": "P-3m1", "property": "surface energy and band edges", "of": {"face": "(1 0 -1 0)", "termination": "half a plane of Ba, with MgSb at 1.38 Å beneath it as cut"}, "method": {"name": "r²SCAN+rVV10 on a slab, with HSE06 for the band edges that are marked so", "program": "dft", "known_error": "In our tests on ten faces, ionisation energies were on average 0.4 eV off in HSE06 and 0.8 in r²SCAN, and up to 1.1 and 1.7 too low (MgO), and seven faces' affinities 0.3 and 0.4 eV off on average, and up to 0.9 and 1.2; the surface energy is untested."}, "notes": ["The cut leaves half of one plane on each side, and a face that ends in a whole plane can have very different values.", "The cut breaks 7.7 Ba–Sb (3.52 Å) and 5.1 Mg–Sb (2.89 Å) bonds per nm², besides 7.7 Ba–Mg (4.12 Å) and 2.6 Mg–Mg (3.41 Å) contacts, for the two new faces together.", "The slab is bare and stoichiometric. A learned potential (PET-OMat) chose its cut and starting positions, from which r²SCAN+rVV10 relaxed it, with its middle held. A reconstruction may have been missed.", "The remaining notes are on the crystal's structure and ground state.", "Without spin–orbit coupling, a narrow gap in r²SCAN+rVV10 of a compound of Sb, Te, Hg or Tl can be too wide as well as too narrow.", "With spin–orbit coupling a gap in r²SCAN+rVV10 is usually too narrow, so it needn't be nearer the real one than the gap without."], "caution": "The crystal's structure or ground state is in some doubt; see the notes after the results.", "values": {"surface_energy_J_per_m2": 0.76, "ionisation_energy_eV": 3.09, "electron_affinity_eV": 1.93, "ionisation_energy_hse06_eV": 3.18, "electron_affinity_hse06_eV": 1.81, "gap_at_face_eV": 1.16, "tensile_surface_stress_averaged_over_directions_N_per_m": -0.1, "outer_atoms_move_out_from_slab_middle_A": {"Ba": -0.15}}, "structure": {"cell": {"a": 4.773, "c": 8.145}, "sites": [["Ba", "1a", 0, 0, 0], ["Mg", "2d", "1/3", "2/3", 0.3764], ["Sb", "2d", "1/3", "2/3", 0.7316]], "relaxed_in": "r²SCAN+rVV10", "starting_structure": "a measured one from the Crystallography Open Database", "slab": {"atoms": 60, "thickness_A": 24.8, "surface_cell": {"a": 8.15, "b": 9.55, "gamma": 90.0}}}, "ground_state": {"method": "r²SCAN+rVV10", "program": "dft", "energy_above_hull_meV_per_atom": 0, "magnetic_order": "none"}, "notes_on_the_results": {"notes": ["The values leave out spin–orbit coupling, which takes the crystal's gap from 1.16 to 0.95 eV, and can move both band edges.", "The remaining notes are on the crystal's structure and ground state.", "Learned potentials relaxed some other structures of this formula and put them higher, and DFT didn't calculate them, so one may still be lower."]}, "run_times": {"this_property": ["The learned potential PET-OMat, first guess at the structure, which DFT may not use (5 atoms): 15 s on 4 vCPUs (AMD EPYC).", "The learned potential PET-OMat, screening and relaxations of candidate slabs, 3 runs (at most 128 atoms): from 27 s (1 face) to 92 s (12 faces) on 16 vCPUs, summing to 2.5 min.", "r²SCAN+rVV10 relaxation in a fixed cell, 7 runs (cell with vacuum): from 8 s (15 atoms, 16 k-points, 2 steps) to 51 s (60 atoms, 4 k-points, 5 steps) on 16 vCPUs (AMD EPYC), summing to 3.4 min.", "r²SCAN+rVV10 relaxation in a fixed cell (10 atoms, 16 k-points, cell with vacuum, 4 steps): 14 s on 4 vCPUs (AMD EPYC).", "r²SCAN+rVV10 single point, 8 runs: from 7 s (10 atoms, 120 k-points) to 39 s (60 atoms, 9 k-points, cell with vacuum) on 16 vCPUs (AMD EPYC), summing to 2.7 min.", "r²SCAN+rVV10 single point, 8 runs: from 5 s (5 atoms, 75 k-points) to 18 s (20 atoms, 8 k-points, cell with vacuum) on 4 vCPUs (AMD EPYC), summing to 85 s.", "r²SCAN+rVV10 single point with band energies, 4 runs (cell with vacuum): from 9 s (15 atoms, 25 k-points, bands at 12 k-points) to 81 s (60 atoms, 9 k-points, bands at 14 k-points) on 16 vCPUs (AMD EPYC), summing to 3.0 min.", "r²SCAN+rVV10 single point with band energies, 2 runs (5 atoms, bands at 1 k-point): 6 s (75 k-points) and 8 s (144 k-points) on 4 vCPUs (AMD EPYC).", "HSE06 single point with band energies (5 atoms, 144 k-points, bands at 2 k-points): 19 s on 16 vCPUs (AMD EPYC).", "HSE06 single point, 4 runs (cell with vacuum): from 26 s (10 atoms, 9 k-points) to 32 min (40 atoms, 4 k-points) on 16 vCPUs (AMD EPYC), summing to 47 min.", "Together these used 16 vCPU-hours.", "These runs were for 4 cuts of its faces together."]}}